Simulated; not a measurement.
{"film": "amorphous In–Ga–Zn oxide (In:Ga:Zn = 1:4:1)", "defect": "one added H", "method": "Plane-wave PAW DFT in VASP 6.6.1, with the potentials In_d, Ga_d_GW, Zn, O and H, at 450 eV, in a periodic amorphous cell of about 72 metal atoms, made self-consistent at the one k-point (¼, ¼, ¼). Each run begins with a rough one in PBEsol, which in a charged cell gives a BRMIX warning, as it starts from neutral atoms. Every run is a single point at a structure that r²SCAN relaxed in our DFT code, in a cell that a learned potential had quenched. A defect's structure is a minimum from a search about one site. It needn't be the lowest there, nor its charge the stable one. The cell has one defect for about 100 O, and a uniform background cancels any charge. Its O are matched to the perfect film's by the least movement, which also names any vacant site, and a distance from the defect is from the nearest of that site and its H. r²SCAN and LAK are meta-GGAs, and HSE06 is a screened hybrid. A shift is a core electron's binding energy, as XPS sees it, less its element's mean in the perfect cell. An initial-state shift has no hole, and is that of the depth of r²SCAN's 1s level, for the metals too. A shift with the hole comes from the cost in total energy of taking an electron from one atom's O 1s, In 3d, Ga 2p or Zn 2p shell and out of the cell, while the valence electrons relax, without spin, and the atoms and the other core electrons are held. That cost less the 1s level's depth is set against its mean over eight O, or two atoms of that metal, drawn at random from the perfect cell, and the difference is added to the initial-state shift. A defect's cell is aligned with the perfect one on the levels of the half of the atoms that lie furthest from the defect. The atoms described are any hydroxyl's O, the nearest metal to any H on metal and, where electrons are trapped, the nearby metal or pair of metals whose spheres gain most s electrons in r²SCAN. Beside an H, those must also match the metals that hold the electrons in our DFT code. If that leaves no O or no metal, the most changed one is added, which is that within 4 Å whose 1s level the defect moves most, up or down. In, Ga and Zn count as bonded to O within 2.65, 2.35 and 2.5 Å, and to H within 2.45, 2.2 and 2.25, and H to O within 1.3.", "film's_making": "The film is modelled by 8 cubic, periodic and stoichiometric cells of 174 atoms, with no surface and no hydrogen of their own. A learned potential cooled each from a melt, at 10 K/ps from 1,900 to 700 K, at no pressure. r²SCAN relaxed the cells to zero pressure, though a cube keeps a shear stress of about 1 GPa, and aged them: it put a vacancy (neutral, and +2) or a proton at each O, or a hydride beside each metal atom, relaxed, undid that and relaxed again, and kept any form that was over 0.04 eV lower with no O–O or metal–metal bond. A wider search can still find lower ones. A sputtered or ALD film isn't made so, and its structure may differ.", "known_errors": "An initial-state shift can have the wrong sign beside a defect: in our first 450 or so defects, r²SCAN's hole added 0.4 to 1.0 eV at a hydroxyl, and took 0.3 to 1.0 eV from a metal with trapped electrons, 0.2 ± 0.1 from a hydride's metal and 0.1 ± 0.2 from an O beside a vacancy. Beside a charged defect that was alone, with no free carriers, the shifts would be roughly 0.2 eV higher for each positive charge and lower for each negative one, which can be 100% of them, and that isn't added. The few drawn atoms leave the zero of the shifts with a hole unsure by about 0.04 eV, or 8% of a shift of 0.5 eV. In five defects' cells, a cutoff of 600 eV or four k-points moved r²SCAN's shifts by at most 0.01 eV, or 2% of their mean size. Between gases, such shifts were within about 5% of those of PySCF with all electrons, though each metal had only two or three gases. No larger cell was tried, and no second code has repeated a film.", "lab_check": "Against hydroxyls' measured O 1s shifts in eight crystalline hydroxides and oxyhydroxides, r²SCAN's were 14% (0.16 eV) off on average, mostly too small, which passes our bar of 25%. LAK's and HSE06's were 12% off. In amorphous InGaZnO₄, ZnGa₂O₄ and ZnAl₂O₄, seven separations of O 1s from a metal's line, less the same in that metal's own oxide, were 92% (0.23 eV) off in r²SCAN, which misses that bar, though the sources themselves scatter by 0.1 to 0.3 eV. The shifts of metal–metal bonds in GaSe and InSe had the right sign and were 33% too small, but are too few for a test. No shift at a vacancy or a hydride was checked.", "series": "XPS shifts: added H atoms in amorphous In–Ga–Zn oxide (In:Ga:Zn = 1:4:1)", "cell": {"name": "cell 7, site 89", "atoms_with_no_defect": "In12 Ga48 Zn12 O102", "side_Å": 12.89, "film's_density_g/cm³": 5.53}, "charge": "−1", "hydrogen_is": "H on metal", "atoms_within_4_Å_of_the_defect_or_described_below,_by_their_numbers_in_this_cell,_xyz_in_Å": "H 174: 0.00 0.00 0.00; Ga 30: -0.29 1.52 -0.51; Ga 25: 0.53 -1.56 -0.02; O 89: 1.19 1.00 -1.75; O 104: -1.39 1.41 1.37; O 132: 2.28 -0.68 0.37; O 150: -1.29 -1.92 -0.70; O 75: -0.26 -1.67 1.75; Ga 51: -0.68 0.01 2.38; O 97: -2.15 0.79 -1.09; O 106: 1.05 2.34 0.68; Ga 54: 2.91 0.42 -1.02; O 86: 1.06 -2.55 -1.62; O 94: 0.92 0.78 2.99; Ga 41: -3.17 0.66 0.46; Ga 17: -1.96 -2.42 1.10; Zn 70: -2.10 -0.60 -2.53; O 112: -2.93 -0.79 1.58; In 3: 2.59 1.24 1.87; O 111: -0.95 3.19 -1.23; O 140: 1.64 -3.16 0.85; Zn 61: 1.10 -1.43 -3.25; In 6: -0.25 3.04 2.22; Ga 31: -0.79 -3.18 -2.01; Ga 42: 2.90 -1.96 1.72", "about_this_form": ["This form came from a search for H on metal, which usually isn't the lowest at this charge: in r²SCAN a hydroxyl beside a metal–metal bond is often lower.", "The film doesn't go back once this defect is undone, so its changes include a lasting rearrangement."], "atoms": [{"line": "O 1s of atom 140", "is": "the most changed O within 4 Å", "neighbours_(and_how_many_O_each_metal_has)": "Ga at 1.90 Å (4 O), Ga at 1.94 Å (5 O), Ga at 2.06 Å (5 O), Ga at 2.13 Å (5 O)", "from_the_defect_Å": 3.66, "in_the_perfect_film": "Ga at 1.85 Å (4 O), Ga at 1.88 Å (5 O), Ga at 1.97 Å (5 O)", "moved_from_there_Å": 0.14, "initial-state_shift_in_r²SCAN_eV": 0.48, "of_which_the_change_from_the_perfect_film_eV": 0.49, "shift_with_the_hole_eV": {"r²SCAN": 0.44, "LAK": 0.44, "HSE06": 0.44}}, {"line": "Ga 2p of atom 30", "is": "the nearest metal to an H on metal", "neighbours": "O at 1.93, 1.98, 2.00, 2.08 and 2.18 Å; H at 1.63 Å; nearest metal In at 3.12 Å", "from_the_defect_Å": 1.63, "in_the_perfect_film": "O at 1.85, 1.88, 1.95, 2.03 and 2.06 Å; nearest metal Ga at 3.00 Å", "moved_from_there_Å": 0.25, "initial-state_shift_in_r²SCAN_eV": 0.06, "of_which_the_change_from_the_perfect_film_eV": 0.18, "shift_with_the_hole_eV": {"r²SCAN": -0.18, "LAK": -0.13, "HSE06": -0.18}}], "other_atoms_within_4_Å": {"columns": "the atom (and its neighbours), its distance from the defect in Å, its initial-state shift in r²SCAN, and the change in that from the perfect film, in eV", "rows": ["Ga 25 (5 O and 1 H, was 5 O) 1.65 0.03 0.07", "O 89 (Ga3, was Ga2) 2.34 -0.30 0.16", "O 104 (InGa3, was InGa2) 2.41 -0.21 -0.27", "O 132 (InGa3) 2.41 0.48 -0.08", "O 150 (Ga3Zn) 2.42 -0.66 -0.03", "O 75 (Ga3) 2.43 -0.23 -0.24", "Ga 51 (4 O) 2.47 -0.06 -0.03", "O 97 (InGa2Zn) 2.54 0.17 0.14", "O 106 (In3Ga) 2.66 -0.08 -0.02", "Ga 54 (4 O) 3.11 0.32 -0.37", "O 86 (Ga3Zn) 3.20 0.24 -0.08", "O 94 (InGaZn) 3.23 -0.02 -0.06", "Ga 41 (5 O, was 4 O) 3.27 0.00 0.00", "Ga 17 (6 O) 3.30 -0.75 -0.14", "Zn 70 (5 O) 3.35 -0.27 0.27", "O 112 (Ga3) 3.42 -0.27 -0.06", "In 3 (6 O) 3.42 0.33 0.03", "O 111 (InGa2) 3.55 -0.21 -0.05", "Zn 61 (4 O) 3.71 0.34 0.06", "In 6 (5 O) 3.77 -0.40 -0.07", "Ga 31 (5 O) 3.84 0.00 0.03", "Ga 42 (5 O) 3.90 0.18 0.13"]}, "initial-state_shifts_in_r²SCAN_of_the_cell's_102_O": {"mean_change_from_the_perfect_film_of_the_12_within_4_Å_eV": -0.01, "greatest_eV": {"here": 1.1, "at_the_same_sites_in_the_perfect_film": 1.22}, "number_over_+0.8_eV": {"here": 2, "at_the_same_sites_in_the_perfect_film": 3}}, "rough_addition_to_the_shifts_beside_the_defect_if_it_were_alone,_with_no_background_or_free_carriers,_as_a_point_charge_in_the_film's_calculated_static_permittivity_eV": -0.22, "mean_seconds_for_one_hole_on_16_vCPUs,_with_the_last_two_starting_from_r²SCAN's_orbitals": {"the start in PBEsol": 278, "r²SCAN": 409, "LAK": 456, "HSE06": 2558}, "run_times": ["r²SCAN ground state, with core levels and field gradients, in VASP, 2 runs (174 to 175 atoms): 881 to 1,042 s each on 16 vCPUs (AMD EPYC).", "single points with a core hole in r²SCAN, then LAK, then HSE06, in VASP, 2 runs (175 atoms): 3,538 to 3,868 s each on 16 vCPUs (AMD EPYC, Intel Xeon).", "LAK ground state, with core levels and field gradients, in VASP (175 atoms): 995 s on 16 vCPUs (AMD EPYC).", "HSE06 ground state, with core levels and field gradients, in VASP (175 atoms): 3,547 s on 16 vCPUs (Intel Xeon)."]}